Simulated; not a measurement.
{"formula": "Tm4O4(BO3)Cl", "space_group": "P2_1/c", "property": "point defect", "of": {"defect": "N on O's site", "site": ["O", "4e", 0.2705, 0.1091, 0.9559]}, "method": {"name": "DD-RSH-CAM supercell at one k-point, with the atoms held where r²SCAN left them after a search in PBEsol, and corrected for its size, with a higher spin's energy counted from its closed shell's by a second code", "program": "VASP 6.6.1, with our DFT code for the band gap and the permittivities, our DFT code for the energy of a higher spin against its closed shell, and pydefect 0.10.1 for the correction", "known_error": "Four deep acceptors' levels were 0.4 to 1.2 eV deeper than measured. None of those checks against measurement had a state whose energy was counted from its closed shell's by a second code, as one is here."}, "notes": ["VASP then ran DD-RSH-CAM on five of the defect's structures and on the perfect cell, with the atoms held. Those are the states that were stable in r²SCAN or might become so, and the hybrid hasn't tested any other charge. The valence-band top is the perfect cell's highest level, moved by r²SCAN's step from its k-point to the true top, and the gap of 8.1 eV is DD-RSH-CAM's by our DFT code. The 4f electrons of Tm are held in the core, so any band edge, level or trapping that they would bring is left out. DD-RSH-CAM's share of exact exchange falls from 100% at short range to 28% at long range, which is the inverse of the crystal's electronic permittivity, and is half way between at 0.3 Å.", "The remaining notes are on the crystal's structure and ground state.", "Tm is calculated as trivalent, with its 4f electrons held in the core, so their moment and levels are left out. Its PAW file is pslibrary's, regenerated with an added f projector that was set by agreement with VASP.", "Tm's empty 4f level may really lie below the conduction band, and narrow the gap.", "The gap in r²SCAN is usually too narrow, unless a real 4f level lies inside it."], "caution": "Some of these results are doubtful; see the notes after them.", "values": {"host_band_gap_eV": 8.08, "stable_charges": [3, 2, 1, 0, -1], "transition_levels": [{"charges": "+3/+2", "above_valence_band_eV": null, "below_conduction_band_eV": null}, {"charges": "+2/+1", "above_valence_band_eV": 2.23, "below_conduction_band_eV": 5.85}, {"charges": "+1/0", "above_valence_band_eV": null, "below_conduction_band_eV": null}, {"charges": "0/-1", "above_valence_band_eV": 3.61, "below_conduction_band_eV": 4.46}]}, "structure": {"cell": {"a": 8.403, "b": 7.875, "c": 11.953, "beta": 118.92}, "sites": [["Tm", "4e", 0.0677, 0.1403, 0.4184], ["Tm", "4e", 0.0722, 0.6169, 0.4067], ["Tm", "4e", 0.295, 0.1239, 0.7768], ["Tm", "4e", 0.3178, 0.6147, 0.7778], ["B", "4e", 0.3701, 0.1317, 0.0859], ["O", "4e", 0.04, 0.1226, 0.5971], ["O", "4e", 0.0765, 0.6205, 0.5928], ["O", "4e", 0.1809, 0.1176, 0.2825], ["O", "4e", 0.1874, 0.6374, 0.2716], ["O", "4e", 0.2705, 0.1091, 0.9559], ["O", "4e", 0.3869, 0.2072, 0.6334], ["O", "4e", 0.4415, 0.5022, 0.6674], ["Cl", "4e", 0.3802, 0.6552, 0.0293]], "relaxed_in": "r²SCAN", "starting_structure": "a calculated one from the Materials Project"}, "ground_state": {"method": "r²SCAN", "program": "our DFT code", "energy_above_hull_meV_per_atom": 2, "magnetic_order_without_4f_moments": "none"}, "notes_on_the_results": {"notes": ["Charges from +3 to −1 were calculated, in a supercell of 104 atoms whose images lie 11.5 Å apart. There, at one mean-value k-point, away from Γ, VASP relaxed 18 defect structures with PBEsol, and then, with r²SCAN, the best at each charge that the defect held. A relaxation stops, often at its first step in the second functional, once it is predicted to gain under 4 meV more in the first or 8 meV in the second, and that gain is counted. One that runs out of steps may have up to 50 meV left. The size correction (after Kumagai and Oba) uses a static permittivity of 9.2 to 12.7 by axis. Of three sites it is on the one that is lowest at a charge of −1, by 0.48 and 0.71 eV in PBEsol. Its other charges were started only there, and on another site its levels may differ. Of the seven sites that O has, only three were calculated.", "As the Fermi level rises through the gap, the defect's charge goes from +3 to +2, then +1, then 0, then −1. (+2/+1) lies 2.23 eV above the valence-band top and 5.85 eV below the conduction-band bottom. (0/−1) lies 3.61 eV above the valence-band top and 4.46 eV below the conduction-band bottom.", "At a charge of −1, it has 1 B at 1.39 Å and 1 Tm at 2.19 Å, where O had 1 B at 1.37 Å and 1 Tm at 2.25 Å. At a charge of 0, with one unpaired electron and 67% of the atoms' spin on one N, it has 1 B at 1.41 Å, where O had 1 B at 1.37 Å. At a charge of +1, it has 1 B at 1.50 Å, 1 O at 1.54 Å and 1 Tm at 2.27 Å, where O had 1 B at 1.37 Å and 1 Tm at 2.31 Å, and lies 0.5 Å off the site. At a charge of +2, with one unpaired electron and 58% of the atoms' spin on one N, it has 1 O at 1.41 Å and 1 B at 1.50 Å, where O had 1 B at 1.37 Å, and lies 0.4 Å off the site, and one O atom has moved 0.9 Å towards the defect's site. At a charge of +3, with two unpaired electrons and 77% of the atoms' spin on one N and one O, it has 1 O at 1.31 Å and 1 B at 1.58 Å, where O had 1 B at 1.37 Å, and lies 0.3 Å off the site, and one O atom has moved 1.1 Å towards the defect's site.", "Where a closed shell's last filled and first empty orbitals lay close in energy and were at least partly localised, our DFT code relaxed it in r²SCAN both without spin and as a triplet. For the charge of +3, where they lay 0.34 eV apart, the triplet was then relaxed in VASP too, and there it lies 0.16 eV lower than the closed shell, and so takes its place. Our DFT code then ran DD-RSH-CAM on both spins, each held at its own structure in r²SCAN. The higher spin's energy is VASP's for the closed shell plus our DFT code's difference, and its atoms' spins are our DFT code's, by Hirshfeld's partition. In DD-RSH-CAM the triplet at +3 is 0.56 eV lower than the closed shell, and takes its place. No state with opposed spins and no net moment was sought.", "At a charge of +3, DD-RSH-CAM leaves a force of 3.5 eV/Å, net of any in the perfect cell, on an atom, so that state might gain up to some tenths of an eV by relaxing.", "Each charge's spin was chosen at a k-point that splits degenerate levels, and in PBEsol unless another came close there or a triplet was run as above, so a higher one may be the true one. Only the nearest neighbours are listed, so longer bonds may be left out.", "In the study in r²SCAN, the last hole at a charge of +3 is bound hardly more deeply, if at all, than one that traps itself in the perfect crystal, which gains 0.88 eV with its self-interaction avoided. So it may belong or pass to the host, and that charge may not be stable. In our tests on nine oxides of Zn, Cd or main-group metals, DD-RSH-CAM's gap was always wider than the measured one, by 0.7 eV on average. So this gap may be too wide, and levels may lie nearer one edge or both than is given.", "With two or more holes, this defect may have a lower structure than the search found, since the atoms around it can then bond or move in more ways than were tried. So the values that this is likeliest to change aren't given, and the others are for the structures that were found."]}, "run_times": {"this_property": ["Our DFT code, r²SCAN DFPT permittivity and Born charges with their ground state (52 atoms, 18 k-points, 32-point k-mesh for the field's response in a reduced basis): 8.1 min on 16 vCPUs (Intel Xeon).", "Our DFT code, RPA@r²SCAN dielectric matrix at one q-point with its ground state (52 atoms, 1 k-point, 2,888 empty bands, 100 eV screening cutoff): 84 s on 16 vCPUs (AMD EPYC).", "Our DFT code, DD-RSH-CAM single point (52 atoms, 12 k-points): 6.3 min on 32 vCPUs (Intel Xeon).", "Our DFT code, DD-RSH-CAM's screened stand-in single point with band energies (52 atoms, 12 k-points, bands at 1 k-point): 5.9 min on 32 vCPUs (Intel Xeon).", "Our DFT code, r²SCAN single point (52 atoms, 18 k-points): 16 s on 16 vCPUs (AMD EPYC).", "Our DFT code, HSE06 single point with band energies (52 atoms, 12 k-points, bands at 1 k-point): 3.5 min on 32 vCPUs (AMD EPYC).", "Our DFT code, r²SCAN single point with band energies (52 atoms, 30 k-points, bands at 4 k-points): 17 s on 16 vCPUs (AMD EPYC).", "Our DFT code, r²SCAN DFPT Γ-point phonons, permittivity and Born charges with their ground state (52 atoms, 18 k-points, 32-point k-mesh for the field's response in a reduced basis): 62 min on 16 vCPUs (AMD EPYC).", "pydefect, finite-size charge corrections, 27 runs: 2 to 3 s each on 4 vCPUs, summing to 62 s.", "Our DFT code, r²SCAN relaxation of a supercell's atoms, to compare its spins, 2 runs (104 atoms, 1 k-point, 5 steps): 6.4 min and 15 min (spin-polarised) on 4 vCPUs (Intel Xeon).", "Our DFT code, DD-RSH-CAM single point of a supercell, to compare its spins, 2 runs (104 atoms, 1 k-point): 7.7 min and 11 min (spin-polarised) on 4 vCPUs (Intel Xeon).", "Its runs, timed or not, include those on the perfect crystal, and the semilocal search for the defect's structures."]}}